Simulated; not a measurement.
{"formula": "Mo3Te2S4", "space_group": "P3m1", "property": "optical response and colour of a metal", "method": {"name": "r²SCAN+rVV10", "program": "dft", "known_error": "In our tests on 21 metals, its reflectance near 633 nm missed the measured one by 4 percentage points in the median, but by 19 to 28 in copper, TiN and AuAl₂, and in an earlier test by 38 in VN."}, "notes": ["The spectrum is that of independent particles, without local fields or spin–orbit coupling. The free electrons' damping isn't calculated, but taken as 0.1 eV. The transitions between bands are smeared by 0.1 eV, and their lifetimes, which would smooth peaks and dips, are left out.", "A reflectance is a flat surface's at normal incidence, and the colour is that of its mirror reflection in daylight. They and ε are means over polarisations. The film is free-standing and has that mean ε, and the sunlight is AM1.5G. The sphere is far smaller than the wavelength, and a value for a range is a mean over photon energy.", "Local fields would change ε most for light polarised perpendicular to its layers."], "caution": "Some of these results are doubtful; see the notes after them.", "values": {"unscreened_plasma_energy_of_free_electrons_eV": null, "polarisation_of_plasmon_and_onset": "none, as they are those of the mean ε", "lowest_plasmon_eV": null, "interband_onset_eV": 0.95, "reflectance_percent": {"450 nm": 46, "550 nm": 40, "633 nm": 40, "650 nm": 40}, "permittivity_at_633_nm": {"ε1": 17, "ε2": 9.1}, "interband_ε2": {"0.5 eV": 0.03, "0.75 eV": 0.11, "1 eV": 2.0, "1.25 eV": 4.4, "1.5 eV": 6.1, "2 eV": 9.0, "3 eV": 13, "5 eV": 12}, "colour_CIELAB": {"L*": 70, "a*": 0, "b*": -6, "C*": 6}, "sunlight_absorbed_by_an_opaque_piece_percent": 60, "daylight_through_a_10_nm_film_percent": 32, "width_of_hyperbolic_range_eV": 0.0, "absorption_of_a_small_sphere_in_water_um2_per_um3": {"400 to 700 nm": 6.3, "700 to 1350 nm": 1.3}, "mean_interband_ε2_from_800_to_2500_nm": 2.5}, "structure": {"cell": {"a": 3.283, "c": 20.191}, "sites": [["Mo", "1a", 0, 0, 0], ["Mo", "1a", 0, 0, 0.3635], ["Mo", "1b", "1/3", "2/3", 0.667], ["Te", "1b", "1/3", "2/3", 0.0941], ["Te", "1b", "1/3", "2/3", 0.9058], ["S", "1a", 0, 0, 0.5917], ["S", "1a", 0, 0, 0.7424], ["S", "1b", "1/3", "2/3", 0.2881], ["S", "1b", "1/3", "2/3", 0.4388]], "relaxed_in": "r²SCAN+rVV10", "starting_structure": "a calculated one from the Alexandria database"}, "ground_state": {"method": "r²SCAN+rVV10", "program": "dft", "energy_above_hull_meV_per_atom": 84, "magnetic_order": "none"}, "notes_on_the_results": {"notes": ["In this method it is a semimetal, whose few free carriers depend on how the Fermi level is smeared. Their plasma energy comes out about 0.8 eV (1.0 across c and 0.0 along c), which is too rough to count as a value, and the plasmon gets none either.", "Up to 8 eV, the mean ε₂ of the transitions between bands has local peaks of 19 at 2.7 eV, 14 at 3.9 eV, 15 at 4.6 eV and 6.1 at 7.7 eV. It first reaches 1 at 0.95 eV.", "At 633 nm, by axis, ε is 19 + 12i across c and 12 + 2.4i along c. Depending on the polarisation, it reflects 44% across c and 31% along c, a contrast of 13 points.", "Between 0.5 and 5 eV, a small sphere of it in water absorbs with its most prominent peak at 3.12 eV, where its cross-section for each volume is 17 μm² per μm³ and ε is 2.6 + 13i for the polarisation that absorbs most. By 5 eV that cross-section has risen further, to 36. The sphere's plasmon needs ε₁ near −3.5 and a small ε₂.", "From 4.68 eV to 5.99 eV, ε₁ is negative for one polarisation and positive for another, and that is the widest of several such stretches. But to count as hyperbolic it has to be larger in size than ε₂ in both, and no such range is 0.05 eV wide. Within that stretch it comes nearest at 5.68 eV, where ε is −4.0 + 8.0i across c and 3.6 + 11i along c.", "The remaining notes are on the crystal's structure and ground state.", "The ground state's bands, in r²SCAN+rVV10, touch or overlap only slightly, and that functional can close a real gap."]}, "run_times": {"this_property": ["r²SCAN+rVV10 single point with independent-particle optics (9 atoms, 441 k-points, 69 empty bands, k·p interpolation between the k-points): 67 min on 4 vCPUs (AMD EPYC)."]}}